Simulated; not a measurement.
{"formula": "Cs2CdSnCl6", "space_group": "Fm-3m", "property": "Mössbauer parameters", "of": {"nucleus": "119Sn"}, "method": {"name": "r²SCAN+rVV10", "program": "dft", "known_error": "In our tests its isomer shifts missed 27 measured ones by 0.12 mm/s on average, and its splittings were typically a quarter off, and too large for tin(II)."}, "notes": ["The parameters are for atoms at rest. Velocities are for the γ ray of 23.87 keV.", "The isomer shift is against CaSnO₃ or SnO₂, from the density at the nucleus by a straight line that is fitted to the measured shifts of 27 sites. How well it ranks similar crystals hasn't been tested.", "The values leave out spin–orbit coupling.", "The remaining notes are on the crystal's structure and ground state.", "The gap of a halide in r²SCAN+rVV10 is typically 25 to 35% too narrow, by our tests."], "values": {"sites": {"Sn": {"isomer_shift_mm_per_s": 4.29, "quadrupole_splitting_mm_per_s": 0}}}, "structure": {"cell": {"a": 10.741}, "sites": [["Cs", "8c", 0.25, 0.25, 0.25], ["Cd", "4a", 0, 0, 0], ["Sn", "4b", 0.5, 0.5, 0.5], ["Cl", "24e", 0.2427, 0, 0]], "relaxed_in": "r²SCAN+rVV10", "starting_structure": "a calculated one from the Alexandria database"}, "ground_state": {"method": "r²SCAN+rVV10", "program": "dft", "energy_above_hull_meV_per_atom": 12, "magnetic_order": "none"}, "notes_on_the_results": {"notes": ["By Löwdin's projections, Sn's valence shell holds 1.91 s and 1.33 p electrons. These counts move charge from anions to cations, so they compare only between sites with like neighbours, and to about 0.03 electron. In a few test crystals an s electron was worth about +3.6 mm/s of shift, and a p electron −0.4."]}, "run_times": {"this_property": ["r²SCAN+rVV10 single point with electric field gradients (10 atoms, 5×5×5 k-mesh): 18 s on 4 vCPUs (Intel Xeon).", "r²SCAN+rVV10 single point (10 atoms, 5×5×5 k-mesh): 22 s on 4 vCPUs (Intel Xeon).", "Together these used 2.7 vCPU-minutes."]}}